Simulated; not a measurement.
{"formula": "ZrTiRh4Zn2", "space_group": "P4/mmm", "property": "orbital make-up of the electronic states", "method": {"name": "r²SCAN, with Löwdin's projections of the states", "program": "our DFT code", "known_error": "In our tests on 61 crystals, our DFT code and VASP agreed within 0.05 eV on a centre and 1 point on a share nine times in ten, but another choice of orbitals often changes a share by 10 to 60% of itself, and typically moves a centre by 0.1 eV, or by 0.3 for an early metal's d and 0.7 for a metal's p."}, "notes": ["Our DFT code projects the states on free atoms' orbitals, made orthogonal by Löwdin's method, and our own script averages over energy, so counts and shares are approximate.", "A shell's centre is the mean energy of the middle 80% of its filled states, over all its element's atoms, and its marks are the means around their 10% and 90% points. Its count includes its share of the bonds, so a formally empty shell has one too.", "In our tests against measurement (in arXiv:1505.05245 and arXiv:2007.11150), r²SCAN put the d states of Zn and Cd 1.6 to 3.2 eV too high.", "Energies are from the Fermi level, and states are counted down to −12 eV, or −17 for Zr 4d, Ti 3d and Zn 3d. A shell may have gaps between its marks, so its centre is a mean and needn't be a level. Weight in a distant band can pull a mark far out, and the centre too.", "Densities of states are of both spins, and are converged to about 5%, except beside narrow peaks and in dips. Those at the Fermi level are averaged over about 0.1 eV, so beside a steep edge they take in its tail.", "The rest of the states lies in shells that aren't named, such as most elements' outer s, or in no orbital, as between the atoms. Most metals' empty p shells aren't projected on, so their neighbours' counts and shares take in part of that weight."], "values": {"filled_shells": {"Zr 4d": {"electrons_per_atom": 3.0, "centre_eV": -3.29, "lower_mark_eV": -5.9, "upper_mark_eV": -1.0}, "Ti 3d": {"electrons_per_atom": 2.7, "centre_eV": -2.84, "lower_mark_eV": -5.1, "upper_mark_eV": -0.8}, "Rh 4d": {"electrons_per_atom": 8.5, "centre_eV": -3.03, "lower_mark_eV": -4.9, "upper_mark_eV": -1.6}, "Zn 3d": {"electrons_per_atom": 10.0, "centre_eV": -7.29, "lower_mark_eV": -7.4, "upper_mark_eV": -6.6}}, "states_at_the_fermi_level_per_eV_per_atom": 0.16, "mean_states_per_eV_per_atom_in_ranges_from_the_fermi_level": {"−1.5 to 0 eV": 0.44, "−0.3 to 0 eV": 0.11, "0 to 0.3 eV": 0.3, "0 to 1.5 eV": 0.7}, "shares_at_the_fermi_level_percent": {"Rh 4d": 37, "Ti 3d": 23, "Zr 4d": 15, "the rest": 25}, "states_at_the_fermi_level_per_eV_per_atom_of_its_element": {"Zr 4d": 0.19, "Ti 3d": 0.28, "Rh 4d": 0.12, "Zn 3d": 0.003}}, "structure": {"cell": {"a": 4.339, "c": 6.188}, "sites": [["Zr", "1a", 0, 0, 0], ["Ti", "1d", 0.5, 0.5, 0.5], ["Rh", "4i", 0, 0.5, 0.2605], ["Zn", "1b", 0, 0, 0.5], ["Zn", "1c", 0.5, 0.5, 0]], "relaxed_in": "r²SCAN", "starting_structure": "a calculated one from the Open Quantum Materials Database"}, "ground_state": {"method": "r²SCAN", "program": "our DFT code", "energy_above_hull_meV_per_atom": 7, "magnetic_order": "none"}, "notes_on_the_results": {"notes": ["Within 1.5 eV of the Fermi level the density of states, per eV and atom and averaged over about 0.1 eV, is highest (0.99) at +0.75 eV. Within 1.5 eV of the Fermi level it is lowest (0.10) at −0.15 eV."]}, "run_times": {"this_property": ["Our DFT code, r²SCAN single point with density of states (8 atoms, 384 k-points, 2,475-point k-mesh for the density of states): 44 s on 4 vCPUs (AMD EPYC)."]}}